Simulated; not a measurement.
{"step": "Rh(CH2CHCH2)(CO)2* → Rh(CH2CHCH2)(CO)* + CO*", "covered_by": "Cl*, 12 in the cell, or 7.6 a nm²", "face": "MnP-type RhSi(011)", "about": "Part of a network of reactions for the thermal atomic layer deposition of RhSi on itself. The slab was cut from the crystal at rev-vdW-DF2's lattice (a = 5.570, b = 3.107, c = 6.393 Å), and is 7.0 Å thick, with its lowest 50% of atoms held and Si outermost. In rev-vdW-DF2 it had the lowest surface energy of 38 endings of 9 low-index faces that aren't polar, each in its smallest cell, at chemical potentials midway between those of the film's equilibria with its two neighbouring solids. In rev-vdW-DF2's tests of this slab with Cl, CO and an adatom, a finer k-mesh than the energies' moved an energy of adsorption by up to 0.02 eV (1.2%), and more held layers by 0.05 eV (3.8%), where the percentages are of those energies' mean size. The film is taken to be this form of the crystal, though it may grow in another, or be amorphous.", "method": "Plane-wave PAW DFT in our DFT code. rev-vdW-DF2 made the structures and vibrations, from starts that learned potentials proposed, and r²SCAN+rVV10, optB88-vdW and RPBE are single points on those structures. optB88-vdW is close kin to rev-vdW-DF2, so their agreement shows little. RPBE has no dispersion, so it binds large fragments too weakly, to the slab and to each other. A star marks what is adsorbed. Energies are electronic, with no zero-point energy unless they say so. PET-MAD ran with D3 dispersion. The slab is Rh48Si48, with its lowest 48 atoms held, in a cell of 1.58 nm² by 25 Å, with a dipole correction. Its k-mesh is 2×2 shifted for structures and 2×2 shifted for energies, which are extrapolated from a Gaussian smearing of 0.2 eV. Each energy had a search for lower electronic states. rev-vdW-DF2's also tested for a magnet, and the other methods have spin only where it found one. In a bond or a structure the slab's atoms are marked (s) and the layer's (l), and z is from the slab's highest atom under the layer alone. Atoms count as bonded within 1.22 times the sum of their covalent radii plus 0.1 Å, and hollows of different stacking aren't told apart. Wavenumbers are with the slab held still, so by the reduced mass the stretch of a bond to one of its atoms is too low, by up to about half where that atom is much the lighter. The layer is held still too, so the stretch of a heavy atom's bond to one of its light atoms can be several times too low. The layer's copies are spectators, and whatever the equation names is added to them. Every structure has that same count, which stay whole on the slab but are arranged anew, and its energy is taken against the layer alone, as its own search arranged it, which needn't be the lowest way. What is added can squeeze the spectators into the rest of a small cell, which can cost more than on a wide face at this coverage. Only a metal atom that is added, bare or in a complex, may bond to spectators, and not if one of its ligands is their like. Any other bond to one counts as another species, and so as another step. Whether such a layer would form, or last at a process's temperature, isn't tested here. Each reactant and product is at its lowest found, in a cell of its own with the whole layer. But Rh(CH2CHCH2)(CO)2* was sought by landing the free molecule, so a lower form may lie behind a barrier. A path may pass through such a form, and the values still count from the given one.", "the_layer_alone_in_rev-vdW-DF2": {"copies_by_their_bonds": {"Cl to 1 Si": 8, "Cl to 2 Rh": 4}}, "search": "The learned potential PET-MAD began 18 scans and 40 guesses with the bonds half made, tried tops in 64 further arrangements of the spectators, and refined the lowest. DFT tried 3 of its lowest paths, and a lower one may exist. Moves between sites, of the spectators too, are taken to be faster than the step.", "known_errors": ["Against 15 barriers of small molecules on Ru, Rh, Ir and NiAl, derived from measurements (three are those of functionals that match molecular beams, one of them RPBE), the mean absolute error was 0.41 eV (46% of the mean size) in rev-vdW-DF2, 0.50 (55%) in r²SCAN+rVV10, 0.35 (39%) in optB88-vdW and 0.16 (18%) in RPBE. On average rev-vdW-DF2 put the 7 from the gas 0.56 eV (77%) too low, the 5 splittings on the surface 0.29 eV (31%) too low and the 3 recombinations 0.28 eV (22%) too high. In rev-vdW-DF2, 29 differences between them of over 0.2 eV (0.87 on average) were 58% off, and 86% had the right sign. So rev-vdW-DF2 missed our pass mark (0.2 eV and 25%, with differences under 50% off and 85% right in sign). RPBE met it. Trends between faces are barely tested. No measured case had a halogen, a precursor or a large ligand, or was on Mo or a silicide.", "In all 26 whole reactions that were checked against tabulated enthalpies (of metal halides, carbonyls and RuO₄), all four methods put the way from the gaseous precursor to the film too far uphill, by a mean 1.6 to 1.9 eV a molecule (47% to 57% of the mean size). Their spread doesn't show this error, and how it's shared among the steps is unknown.", "That check is of clean faces. Among spectators only two values were checked, water's binding among O on Ru and CO's barrier to burning among O on Rh (with 0.44 of a layer, against the measured 0.5), and the mean absolute error was 0.18 eV (20% of the mean size) in rev-vdW-DF2, 0.33 (37%) in r²SCAN+rVV10, 0.18 (21%) in optB88-vdW and 0.27 (30%) in RPBE. These are too few for a pass.", "A lower arrangement may exist. A fragment that is no step's reactant has seldom had such a start.", "Of 161 random states and tops on covered faces, a search twice as long from another seed found one lower by over 0.1 eV for 29 (18%), by 1.12 eV at most, and only a higher one for 25. It found one for 1 of the 2 that had none.", "In 14 random cases with no spin in the narrower cells, VASP's r²SCAN+rVV10 gave the saddles' heights over their two ends within 0.008 eV of this program's on average (1.0% of their mean size), and 0.04 eV at worst."], "outcome": "The top is a saddle that was converged on DFT's forces, with a negative curvature along its mode. DFT relaxations from its two sides gave the structures before and after it. Those could stop at 0.05 eV/Å, so either may be a shelf and no true minimum.", "top_above_the_reactants_eV": {"covered": {"rev-vdW-DF2": 0.22, "r²SCAN+rVV10": 0.18, "optB88-vdW": 0.13, "RPBE": -0.09, "range": "0.31 eV, 200% of their mean size (0.09 eV without RPBE)"}, "clean": {"rev-vdW-DF2": 0.5, "r²SCAN+rVV10": 0.57, "optB88-vdW": 0.42, "RPBE": 0.41}}, "top_above_the_free_molecule_eV": {"covered": {"rev-vdW-DF2": -1.02, "r²SCAN+rVV10": -1.3, "optB88-vdW": -0.94, "RPBE": 1.96, "range": "3.26 eV, 250% of their mean size (0.36 eV without RPBE)", "signs": "differ, but only by RPBE's"}, "clean": {"rev-vdW-DF2": -2.33, "r²SCAN+rVV10": -2.58, "optB88-vdW": -2.31, "RPBE": -0.63}}, "rise_of_the_top_from_the_clean_face_eV": {"rev-vdW-DF2": 1.31, "r²SCAN+rVV10": 1.28, "optB88-vdW": 1.37, "RPBE": 2.59, "range": "1.31 eV, 80% of their mean size (0.09 eV without RPBE)", "signs": "agree"}, "entrance": {"about": "A rough estimate of what it costs to get through the layer. PET-MAD pressed the molecule through the layer onto the slab and lifted it off in several ways, and DFT relaxed only the highest point of the lowest one or two, with the height of its centre held and springs that keep its bonds from stretching far, which can raise it. A point whose layer then moved by over 0.8 Å is passed over, so the easiest way in may be lower. It lay 2.0 Å from the slab. That is no saddle, it includes any rearranging of the layer, and the factor has no entropy. The layer moved by up to 0.8 Å in that relaxation, so a point further in may lie higher.", "above_the_free_molecule_eV": {"rev-vdW-DF2": 0.31, "r²SCAN+rVV10": 0.25, "optB88-vdW": 0.18, "RPBE": 2.24, "range": "2.06 eV, 277% of their mean size (0.13 eV without RPBE)", "signs": "agree"}, "°C": [200, 300, 400], "log10_Boltzmann_factor": {"rev-vdW-DF2": [-3.3, -2.7, -2.3], "r²SCAN+rVV10": [-2.7, -2.2, -1.9], "optB88-vdW": [-1.9, -1.6, -1.3], "RPBE": [-23.9, -19.7, -16.8], "range": [22.0, 18.1, 15.5], "range_without_RPBE": [1.4, 1.1, 1.0]}}, "rates": {"about": "By transition-state theory, at kT/h over the highest in free energy of the top and the two sides, with no tunnelling, diffusion or count of equivalent paths. Where two fragments meet, a constant is per site, and is to be multiplied by both coverages. The adsorbate's atoms vibrate harmonically on a rigid slab, with imaginary modes and those under 50 cm⁻¹ raised to that, which understates the entropy of what is loosely bound. They leave out the layer's own vibrations and the entropy of its arrangements. The products apart have no energy here, so no rise to them is counted.", "°C": [200, 300, 400], "forward": {"rev-vdW-DF2_zero_point_change_to_the_top_eV": -0.05, "rev-vdW-DF2_prefactor_over_the_top_at_300_°C_per_s": "5.2e+13", "log10_rate_constant_per_s": {"rev-vdW-DF2": [11.8, 12.2, 12.5], "r²SCAN+rVV10": [12.2, 12.6, 12.8], "optB88-vdW": [12.7, 12.9, 13.1], "RPBE": [13.0, 13.1, 13.1], "range": [1.2, 0.9, 0.6], "range_without_RPBE": [0.9, 0.7, 0.6]}}, "from_the_gas": {"about": "Of an ideal gas that is trapped at every collision, and then either leaves or takes this step, on 15 sites a nm². It assumes a free way to where the path begins, which may be a ready hole in the layer, so the real chance may be orders of magnitude lower, as by the entrance's factor.", "collisions_per_site_and_s_at_10_Pa": [5700.0, 5200.0, 4800.0], "log10_chance_per_collision_if_the_way_in_is_free": {"rev-vdW-DF2": [0.0, 0.0, -0.1], "r²SCAN+rVV10": [0.0, 0.0, 0.0], "optB88-vdW": [0.0, 0.0, -0.4], "RPBE": [-30.6, -26.5, -23.5], "range": [30.6, 26.5, 23.5], "range_without_RPBE": [0.0, 0.0, 0.4]}}}, "in_rev-vdW-DF2": {"apart": {"Rh(CH2CHCH2)(CO)2*": "Rh to 4 Rh and 2 Si; C to 1 Si; C to 1 Rh (×2)"}, "along_the_path": {"before": {"eV_against_the_top_on_the_structures_mesh": -0.07, "parting_Rh1–C12_Å": 2.16, "bonded": "Rh to 2 Rh and 1 Si; C to 1 Si; C to 1 Rh"}, "top": {"eV_against_the_top_on_the_structures_mesh": 0.0, "parting_Rh1–C12_Å": 2.58, "bonded": "Rh to 2 Rh and 1 Si; C to 1 Si; C to 1 Rh"}, "after": {"eV_against_the_top_on_the_structures_mesh": -0.13, "parting_Rh1–C12_Å": 3.01, "bonded": "Rh to 2 Rh and 1 Si; C to 1 Si; C to 2 Rh"}}, "at_the_top": {"bonds_to_the_slab_Å": {"Rh1–Si(s)": [2.34], "Rh1–Rh(s)": [2.74, 2.8], "C2–Si(s)": [1.91], "C12–Rh(s)": [1.95]}, "own_bonds_Å": {"Rh1–C5": 2.37, "C2–C5": 1.49, "Rh1–C7": 2.24, "C5–C7": 1.39, "Rh1–C10": 1.86, "C10–O11": 1.15, "C12–O13": 1.16}, "bader_charge_e": -0.63, "bader_charges_e": {"Rh1": 0.12, "C2": -0.64, "C5": -0.04, "C7": -0.1, "C10": 1.01, "O11": -1.09, "C12": 0.88, "O13": -1.08}, "work_function_eV": {"the_layer_alone": 6.03, "with_it": 5.55}, "wavenumbers_cm-1": "94i 58 82 96 116 121 156 159 179 215 267 298 349 380 408 415 439 465 493 553 670 717 900 922 946 1054 1095 1194 1257 1369 1378 1508 1917 2010 2935 2991 3034 3039 3126", "to_the_nearest_spectators_Å": ["H8–Cl(l) 2.70", "H4–Cl(l) 2.74", "H3–Cl(l) 2.78"], "structure_Å": "Rh1 0.00 0.00 1.39; C2 -0.60 -3.22 1.90; H3 0.33 -3.77 2.10; H4 -1.43 -3.85 2.26; C5 -0.63 -1.92 2.63; H6 0.04 -1.85 3.49; C7 -1.65 -0.99 2.52; H8 -2.49 -1.18 1.83; H9 -1.83 -0.26 3.30; C10 0.88 0.49 2.95; O11 1.43 0.68 3.94; C12 0.26 2.52 0.91; O13 0.16 3.08 1.92; Rh(s) -0.49 -0.97 -1.13; Rh(s) 1.10 1.63 -0.60; Si(s) 1.81 -0.64 0.06; Si(s) -0.70 -3.16 -0.01; Cl(l) -3.86 -3.37 1.08; Cl(l) -2.24 -6.47 2.08; Cl(l) 2.90 -3.64 1.05"}}, "notes": ["On the clean face, the Rh–C distance is already 2.80 Å in the minimum before the saddle, which is past what counts as a bond.", "Where a top lies below the reactants or the products, the barrier is only the rise to the higher of those.", "In RPBE the reactant lies above the free molecule at this structure, so barriers and rates from that state mean little there."], "run_times": ["a search for a fragment's layers with the learned potential PET-MAD (116 atoms): 2,883 s on 16 vCPUs (AMD EPYC).", "anneals by molecular dynamics, and relaxations with a learned potential, and not DFT (108 atoms): 26 s on one shared H100.", "relaxations with a learned potential, and not DFT (108 atoms): 1 s on one shared H100.", "rev-vdW-DF2 relaxation of a slab in our DFT code, 5 runs (108 atoms): 94 to 141 s each on 16 vCPUs (AMD EPYC, Intel Xeon).", "rev-vdW-DF2 single point on a slab in our DFT code, with a search for lower electronic states, 4 runs (108 to 121 atoms): 34 to 425 s each on 16 vCPUs (AMD EPYC, Intel Xeon).", "a search for a fragment's poses with the learned potential PET-MAD (109 atoms): 1,769 s on 16 vCPUs (AMD EPYC).", "a search for a step's saddles with the learned potential PET-MAD, 2 runs (109 to 121 atoms): 2,034 to 2,290 s each on 16 vCPUs (Intel Xeon).", "a search for a fragment's poses among spectators with the learned potential PET-MAD (121 atoms): 1,286 s on 16 vCPUs (AMD EPYC).", "rev-vdW-DF2 search for a saddle and its ends in our DFT code, with the learned potential PET-MAD choosing the steps (121 atoms): 1,562 s on 16 vCPUs (AMD EPYC).", "r²SCAN+rVV10 single point on a slab in our DFT code, with a search for lower electronic states, 2 runs (108 to 121 atoms): 211 to 386 s each on 16 vCPUs (AMD EPYC, Intel Xeon).", "optB88-vdW single point on a slab in our DFT code, with a search for lower electronic states, 2 runs (108 to 121 atoms): 28 to 67 s each on 16 vCPUs (AMD EPYC).", "RPBE single point on a slab in our DFT code, with a search for lower electronic states, 2 runs (108 to 121 atoms): 33 to 46 s each on 16 vCPUs (AMD EPYC, Intel Xeon).", "rev-vdW-DF2 force constants of an adsorbate by finite differences in our DFT code, 3 runs (121 atoms): 559 to 727 s each on 16 vCPUs (AMD EPYC)."]}